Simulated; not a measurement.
{"series": "Cl in place of W at the interfaces of WSi2 (C11b)", "what_changes": "the other material or the faces that meet", "about": "These values are gathered from the members' own records, and the series may have further members that aren't given here. A pair of members is compared in the methods that have both. The methods disagree on it if two put it in opposite orders, each by more than any stated margin, and it's otherwise too close to tell if one is within that margin. Signs are counted likewise. A percentage is null where the mean size is within the margin. Agreement between methods doesn't show that they're right.", "quantities": [{"quantity": "segregation energy, in eV: the guest's lowest form at the interface less its lowest in the bulk, so negative where it's bound", "methods_and_checks": ["r²SCAN relaxations, from a learned potential's search, with the other methods as single points on those structures, scaled to their own lattices. They're at 0 K, with one guest in a small periodic cell. A guest is kept to its named sort of site, in the bulk too, though it may prefer another. In our tests on 6 cases at interfaces, twice the area moved the lowest segregation energy by 0.04 eV on average (8% of the mean size, and at most 0.11 eV), and the change in the work of separation by 0.07 eV on average (8% of the mean size, and at most 0.18 eV). Harder searches on other potentials found a form over 0.05 eV lower, in the bulk or at the interface, in none of 20 random cases, and on the faces in 4 of 20. None of those tests had a compound wire or SiO2. The perfect crystal's energy, from which a segregation energy counts, is corrected to a cell of 432 sites, by a method's own change there, or else by that of r²SCAN (or RPBE, for RPBE+D4). In MoSi2 and WSi2 a defect's energy can converge slowly with the cell's size. So a weak binding's sign may differ at a lower coverage. Too few measurements could be compared to pass or fail our segregation energies at interfaces. Against the only one, a loosely measured enthalpy at Al's interface with Al₂O₃, r²SCAN bound the guest too weakly, by 57% of the measured size."], "members": [{"member": "coincidence interface of tetragonal WSi2(110) with N-terminated TiN(111)", "r²SCAN": -4.88, "PBEsol": -4.21, "RPBE": -4.37}, {"member": "coincidence interface of tetragonal WSi2(110) with Si-terminated 3C-SiC(111)", "r²SCAN": -4.0, "PBEsol": -3.35, "RPBE": -3.43}, {"member": "coincidence interface of tetragonal WSi2(110) with Ti-terminated TiN(111)", "r²SCAN": -3.41, "PBEsol": -3.17, "RPBE": -3.11}, {"member": "coincidence interface of tetragonal WSi2(110) with Ta-terminated WC-type TaN(0001)", "r²SCAN": -3.25, "PBEsol": -3.02, "RPBE": -2.99}], "agreement": {"margin": 0.05, "all methods": {"on_each_member's_sign": {"agree": 4, "disagree": 0}, "on_each_pair's_order": {"agree": 6, "disagree": 0}}, "PBEsol against r²SCAN": {"on_each_member's_sign": {"agree": 4, "disagree": 0}, "on_each_pair's_order": {"agree": 6, "disagree": 0}, "mean_difference": 0.448, "mean_absolute_difference_as_percent_of_the_mean_size": 11.5, "mean_absolute_difference_in_changes_between_members_as_percent_of_their_mean_size": 31.6}, "RPBE against r²SCAN": {"on_each_member's_sign": {"agree": 4, "disagree": 0}, "on_each_pair's_order": {"agree": 6, "disagree": 0}, "mean_difference": 0.41, "mean_absolute_difference_as_percent_of_the_mean_size": 10.6, "mean_absolute_difference_in_changes_between_members_as_percent_of_their_mean_size": 20.8}}}, {"quantity": "change in the ideal work of separation, in eV for each guest, when the interface is parted into two free faces, with the guest on the face of the wire", "methods_and_checks": ["r²SCAN relaxations, from a learned potential's search, with the other methods as single points on those structures, scaled to their own lattices. They're at 0 K, with one guest in a small periodic cell. A guest is kept to its named sort of site, in the bulk too, though it may prefer another. In our tests on 6 cases at interfaces, twice the area moved the lowest segregation energy by 0.04 eV on average (8% of the mean size, and at most 0.11 eV), and the change in the work of separation by 0.07 eV on average (8% of the mean size, and at most 0.18 eV). Harder searches on other potentials found a form over 0.05 eV lower, in the bulk or at the interface, in none of 20 random cases, and on the faces in 4 of 20. None of those tests had a compound wire or SiO2. This sort missed its lab check, of the sign of a guest's effect on adhesion. With the guest in the lowest form that counted on either face, r²SCAN (in some cases r²SCAN+rVV10) had the right sign in 12 of 13 cases where it lowers a measured adhesion, and in 6 of 11 where it raises one (3 of 11 before we found values on oxides' faces unsound, and stopped counting them). With the guest kept on the wire's face those were 9 of 13 and 9 of 11. Most of the measurements are loose, and a bare face can be far more reactive than a real one."], "members": [{"member": "coincidence interface of tetragonal WSi2(110) with N-terminated TiN(111)", "note": "A form that counts on the faces moves three or more of the host's atoms by over 0.6 Å in this narrow cell, so its energy may depend on the coverage. So its faces are metastable, and the value of a guest that disturbs them is unsure by up to about 0.8 eV.", "r²SCAN": -6.06, "PBEsol": -6.07, "RPBE": -5.98}, {"member": "coincidence interface of tetragonal WSi2(110) with Si-terminated 3C-SiC(111)", "note": "In r²SCAN, PBEsol and RPBE, on the faces, the cell without the guest is magnetic, and the guest can change its moments. ", "r²SCAN": -2.92, "PBEsol": -2.89, "RPBE": -3.05}, {"member": "coincidence interface of tetragonal WSi2(110) with Ti-terminated TiN(111)", "note": "In r²SCAN, PBEsol and RPBE, on the faces, the cell without the guest is magnetic, and the guest can change its moments. The clean WSi2 parts more easily within itself, so this isn't where the joint would break, and its own atoms may also gain by staying on the other face.", "r²SCAN": -3.52, "PBEsol": -3.09, "RPBE": -3.39}, {"member": "coincidence interface of tetragonal WSi2(110) with Ta-terminated WC-type TaN(0001)", "note": "In r²SCAN, on the faces, the cell without the guest is magnetic, which may be an artefact. The clean WSi2 parts more easily within itself, so this isn't where the joint would break, and its own atoms may also gain by staying on the other face.", "r²SCAN": -3.67, "PBEsol": -3.22, "RPBE": -3.5}], "agreement": {"margin": 0.05, "all methods": {"on_each_member's_sign": {"agree": 4, "disagree": 0}, "on_each_pair's_order": {"agree": 6, "disagree": 0}}, "PBEsol against r²SCAN": {"on_each_member's_sign": {"agree": 4, "disagree": 0}, "on_each_pair's_order": {"agree": 6, "disagree": 0}, "mean_difference": 0.225, "mean_absolute_difference_as_percent_of_the_mean_size": 5.7, "mean_absolute_difference_in_changes_between_members_as_percent_of_their_mean_size": 18.6}, "RPBE against r²SCAN": {"on_each_member's_sign": {"agree": 4, "disagree": 0}, "on_each_pair's_order": {"agree": 6, "disagree": 0}, "mean_difference": 0.0625, "mean_absolute_difference_as_percent_of_the_mean_size": 3.2, "mean_absolute_difference_in_changes_between_members_as_percent_of_their_mean_size": 9.9}}}, {"quantity": "change in the ideal work of separation, in eV for each guest, when the interface is parted into two free faces, with the guest on the face of the other material", "methods_and_checks": ["r²SCAN relaxations, from a learned potential's search, with the other methods as single points on those structures, scaled to their own lattices. They're at 0 K, with one guest in a small periodic cell. A guest is kept to its named sort of site, in the bulk too, though it may prefer another. In our tests on 6 cases at interfaces, twice the area moved the lowest segregation energy by 0.04 eV on average (8% of the mean size, and at most 0.11 eV), and the change in the work of separation by 0.07 eV on average (8% of the mean size, and at most 0.18 eV). Harder searches on other potentials found a form over 0.05 eV lower, in the bulk or at the interface, in none of 20 random cases, and on the faces in 4 of 20. None of those tests had a compound wire or SiO2. This sort missed its lab check, of the sign of a guest's effect on adhesion. With the guest in the lowest form that counted on either face, r²SCAN (in some cases r²SCAN+rVV10) had the right sign in 12 of 13 cases where it lowers a measured adhesion, and in 6 of 11 where it raises one (3 of 11 before we found values on oxides' faces unsound, and stopped counting them). With the guest kept on the wire's face those were 9 of 13 and 9 of 11. Most of the measurements are loose, and a bare face can be far more reactive than a real one."], "members": [{"member": "coincidence interface of tetragonal WSi2(110) with Si-terminated 3C-SiC(111)", "note": "In r²SCAN, PBEsol and RPBE, on the faces, the cell without the guest is magnetic, and the guest can change its moments. ", "r²SCAN": -4.32, "PBEsol": -4.31, "RPBE": -4.41}, {"member": "coincidence interface of tetragonal WSi2(110) with Ti-terminated TiN(111)", "note": "In r²SCAN, PBEsol and RPBE, on the faces, the cell without the guest is magnetic, and the guest can change its moments. The clean WSi2 parts more easily within itself, so this isn't where the joint would break, and its own atoms may also gain by staying on the other face.", "r²SCAN": -5.48, "PBEsol": -5.11, "RPBE": -5.2}, {"member": "coincidence interface of tetragonal WSi2(110) with Ta-terminated WC-type TaN(0001)", "note": "In r²SCAN, on the faces, the cell without the guest is magnetic, which may be an artefact. The clean WSi2 parts more easily within itself, so this isn't where the joint would break, and its own atoms may also gain by staying on the other face.", "r²SCAN": -5.68, "PBEsol": -5.26, "RPBE": -5.26}], "agreement": {"margin": 0.05, "all methods": {"on_each_member's_sign": {"agree": 3, "disagree": 0}, "on_each_pair's_order": {"agree": 3, "disagree": 0}}, "PBEsol against r²SCAN": {"on_each_member's_sign": {"agree": 3, "disagree": 0}, "on_each_pair's_order": {"agree": 3, "disagree": 0}, "mean_difference": 0.267, "mean_absolute_difference_as_percent_of_the_mean_size": 5.2, "mean_absolute_difference_in_changes_between_members_as_percent_of_their_mean_size": 30.1}, "RPBE against r²SCAN": {"on_each_member's_sign": {"agree": 3, "disagree": 0}, "on_each_pair's_order": {"agree": 3, "disagree": 0}, "mean_difference": 0.203, "mean_absolute_difference_as_percent_of_the_mean_size": 5.1, "mean_absolute_difference_in_changes_between_members_as_percent_of_their_mean_size": 37.5}}}]}